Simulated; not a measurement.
{"step": "Mo(cyclo[CCHCHCHCHCH])(C6H6)* → Mo(C6H6)* + cyclo[CCHCHCHCHCH]*", "abbreviations": {"C6H6": "benzene, C6H6"}, "face": "tetragonal MoSi₂(112)", "about": "Part of a network of reactions for the thermal atomic layer deposition of MoSi2 on itself. The slab was cut from the crystal at rev-vdW-DF2's lattice (a = 3.215, c = 7.867 Å), and is 8.3 Å thick, with its lowest 57% of atoms held and Si outermost. In rev-vdW-DF2 it had the lowest surface energy of 19 endings of 9 low-index faces that aren't polar, each in its smallest cell, at chemical potentials midway between those of the film's equilibria with its two neighbouring solids. In rev-vdW-DF2's tests of this slab with Cl, CO and an adatom, a finer k-mesh than the energies' moved an energy of adsorption by up to 0.02 eV (1.8%), a wider cell (where the site was the same) by 0.03 eV (2.3%), and more held layers by 0.09 eV (7.4%), where the percentages are of those energies' mean size. Its outer atoms shift off their symmetric places, in patterns that lie within 0.02 eV a cell of one another. The film is taken to be this form of the crystal, though it may grow in another, or be amorphous.", "method": "Plane-wave PAW DFT in our DFT code. rev-vdW-DF2 made the structures and vibrations, from starts that learned potentials proposed, and r²SCAN+rVV10, optB88-vdW and RPBE are single points on those structures. optB88-vdW is close kin to rev-vdW-DF2, so their agreement shows little, and RPBE has no dispersion, so it binds large fragments too weakly. A star marks what is adsorbed. Each fragment is alone in its cell on a clean face, where a film that grows is crowded and rough. Energies are electronic, with no zero-point energy unless they say so. The slab is Mo32Si80, with its lowest 64 atoms held, in a cell of 1.65 nm² by 27.5 Å, with a dipole correction. Its k-mesh is 2×2 shifted for structures and 2×2 shifted for energies, which are extrapolated from a Gaussian smearing of 0.2 eV. Each energy had a search for lower electronic states. rev-vdW-DF2's also tested for a magnet, and the other methods have spin only where it found one. Wavenumbers are with the slab held still, so by the reduced mass the stretch of a bond to one of its atoms is too low, by up to about half where that atom is much the lighter. Reactants and products are each at their lowest found, and apart, from runs that aren't among those timed here. Atoms count as bonded within 1.22 times the sum of their covalent radii plus 0.1 Å, and hollows of different stacking aren't told apart.", "search": "The learned potential PET-MAD began 32 scans, and refined the lowest, which it also tried at 24 other places. Another learned potential climbed from 32 copies of the lowest tops. DFT tried 3 of the lowest paths, and a lower one may exist. Moves between sites and conformers are taken to be faster than the step. One calculator jumped between all these structures, which is the likely cause of any warning on its trajectory's energy.", "known_errors": ["Against 15 barriers of small molecules on Ru, Rh, Ir and NiAl, derived from measurements (three are those of functionals that match molecular beams, one of them RPBE), the mean absolute error was 0.41 eV (46% of the mean size) in rev-vdW-DF2, 0.50 (55%) in r²SCAN+rVV10, 0.35 (39%) in optB88-vdW and 0.16 (18%) in RPBE. On average rev-vdW-DF2 put the 7 from the gas 0.56 eV (77%) too low, the 5 splittings on the surface 0.29 eV (31%) too low and the 3 recombinations 0.28 eV (22%) too high. In rev-vdW-DF2, 29 differences between them of over 0.2 eV (0.87 on average) were 58% off, and 86% had the right sign. So rev-vdW-DF2 missed our pass mark (0.2 eV and 25%, with differences under 50% off and 85% right in sign). RPBE met it. Trends between faces are barely tested. No measured case had a halogen, a precursor or a large ligand, or was on Mo or a silicide.", "In all 26 whole reactions that were checked against tabulated enthalpies (of metal halides, carbonyls and RuO₄), all four methods put the way from the gaseous precursor to the film too far uphill, by a mean 1.6 to 1.9 eV a molecule (47% to 57% of the mean size). Their spread doesn't show this error, and how it's shared among the steps is unknown.", "A random 162 steps were searched again on PET-MAD alone, about three times as hard and from another seed. In rev-vdW-DF2 its top was over 0.1 eV lower (about 14% of a typical barrier) in 24, and that much higher in 11. Only 10 of the lower ones were converged saddles that lead to the products, and those were at most 0.5 eV lower.", "As a test of the program alone, VASP made r²SCAN+rVV10 single points on the same structures for 1099 steps of smaller fragments without spin. Its barriers differed from our DFT code's by a mean 0.004 eV (0.6% of their mean size), and by at most 0.03."], "outcome": "On the lowest proposed path DFT couldn't converge this step's saddle, so the barrier is only an estimate, which may be too high or too low. The top is no stationary point: DFT relaxed it with its reacting coordinates held where PET-MAD's path was highest, and with springs on any other bond within the adsorbate that was about to part. ", "reaction_energy_eV": {"rev-vdW-DF2": -1.55, "r²SCAN+rVV10": -1.63, "optB88-vdW": -1.39, "RPBE": -1.75, "range": "0.36 eV, 23% of their mean size (0.24 eV without RPBE)", "signs": "agree"}, "in_rev-vdW-DF2": {"apart": {"Mo(cyclo[CCHCHCHCHCH])(C6H6)*": "Mo to 2 Mo and 5 Si; C to 1 Si", "Mo(C6H6)*": "Mo to 2 Mo and 5 Si", "cyclo[CCHCHCHCHCH]*": "C to 1 Si"}, "at_the_top": {"bonds_to_the_slab_Å": {"Mo1–Si(s)": [2.46, 2.5, 2.53, 2.57, 2.57], "Mo1–Mo(s)": [3.27, 3.31]}, "own_bonds_Å": {"C2–C4": 1.41, "Mo1–C6": 2.56, "C4–C6": 1.41, "C6–C8": 1.41, "C8–C10": 1.39, "C2–C12": 1.39, "C10–C12": 1.41, "Mo1–C14": 2.23, "C14–C15": 1.42, "C15–C17": 1.39, "C17–C19": 1.4, "C19–C21": 1.39, "C14–C23": 1.42, "C21–C23": 1.4}, "bader_charge_e": -0.02, "bader_charges_e": {"Mo1": 0.48, "C2": -0.02, "C4": -0.08, "C6": -0.12, "C8": -0.01, "C10": -0.05, "C12": -0.02, "C14": -0.35, "C15": -0.05, "C17": -0.03, "C19": -0.02, "C21": -0.02, "C23": -0.07}, "work_function_eV": {"clean": 4.59, "with_it": 4.13}, "d_band_centre_of_the_bonded_atoms_when_clean_eV": -0.28, "largest_move_of_a_slab_atom_Å": 0.52, "wavenumbers_cm-1": "12i 33 39 71 82 85 96 121 132 141 154 180 198 227 251 380 392 402 453 590 593 608 621 660 685 694 710 808 820 829 888 897 938 950 964 968 970 973 991 995 1011 1030 1039 1057 1132 1147 1151 1160 1180 1261 1318 1326 1344 1402 1443 1443 1451 1538 1541 1552 1560 3021 3038 3043 3064 3066 3073 3074 3085 3092 3092 3109", "structure_Å": "Mo1 0.00 0.00 0.84; C2 -1.90 -2.32 3.00; H3 -1.57 -3.35 3.06; C4 -0.95 -1.28 3.06; H5 0.09 -1.51 3.27; C6 -1.38 0.06 2.99; H7 -0.67 0.88 3.20; C8 -2.75 0.35 2.88; H9 -3.08 1.39 2.83; C10 -3.69 -0.68 2.84; H11 -4.76 -0.45 2.82; C12 -3.26 -2.02 2.90; H13 -3.99 -2.83 2.87; C14 1.67 0.26 2.29; C15 1.99 1.61 2.62; H16 1.42 2.43 2.18; C17 3.03 1.94 3.49; H18 3.22 2.99 3.71; C19 3.81 0.93 4.07; H20 4.63 1.20 4.74; C21 3.52 -0.40 3.79; H22 4.11 -1.19 4.25; C23 2.47 -0.73 2.92; H24 2.28 -1.79 2.73; Si(s) -0.08 -0.05 -1.74; Mo(s) 0.73 -2.50 -1.14; Mo(s) -2.53 0.71 -1.18; Si(s) 1.55 1.57 -0.50; Si(s) -1.64 -1.56 -0.30; Si(s) 2.19 -0.79 0.06; Si(s) -0.87 2.21 0.06"}}, "notes": ["Whatever has over nine atoms other than H is in a wider cell than the rest. Each energy is taken against its own cell's clean slab."], "run_times": ["a search for a fragment's poses with the learned potential PET-MAD (136 atoms): 1,376 s on 16 vCPUs (AMD EPYC).", "a search for a step's saddles with the learned potential PET-MAD (136 atoms): 2,430 s on 16 vCPUs (AMD EPYC).", "rev-vdW-DF2 search for a saddle and its ends in our DFT code, with the learned potential PET-MAD choosing the steps, 2 runs (136 atoms): 1,455 to 5,502 s each on 16 vCPUs (AMD EPYC).", "rev-vdW-DF2 relaxation of a slab in our DFT code (112 atoms): 64 s on 16 vCPUs (AMD EPYC).", "rev-vdW-DF2 single point on a slab in our DFT code, with a search for lower electronic states, 3 runs (112 to 136 atoms): 41 to 326 s each on 16 vCPUs (AMD EPYC).", "r²SCAN+rVV10 single point on a slab in our DFT code, with a search for lower electronic states, 2 runs (112 to 136 atoms): 120 to 176 s each on 16 vCPUs (AMD EPYC).", "optB88-vdW single point on a slab in our DFT code, with a search for lower electronic states, 2 runs (112 to 136 atoms): 40 to 56 s each on 16 vCPUs (AMD EPYC).", "RPBE single point on a slab in our DFT code, with a search for lower electronic states, 2 runs (112 to 136 atoms): 36 to 40 s each on 16 vCPUs (AMD EPYC).", "searches for saddles and their ends with a learned potential, and not DFT (136 atoms): 40 s on one shared H100.", "rev-vdW-DF2 force constants of an adsorbate by finite differences in our DFT code, 4 runs (136 atoms): 1,133 to 1,395 s each on 16 vCPUs (AMD EPYC)."]}